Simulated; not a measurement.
{"formula": "Na2S2", "space_group": "P6_3/mmc", "property": "relaxed structure and ground state", "method": {"name": "RPBE", "program": "dft", "in_general": "The crystal is relaxed with density functional theory in a plane-wave PAW code, using RPBE, a GGA functional, with spin. DFT starts from a learned potential's guess (PET-MAD or PET-OMat) where that lies near the starting structure, and from the starting structure too where the guess goes far. A few collinear magnetic orders are tried wherever a moment survives, and the relaxation keeps the starting symmetry unless such an order lowers it. All this is at 0 K, for perfectly ordered crystals, without zero-point energy, spin–orbit coupling, a Hubbard U or long-range dispersion forces.", "caveats": ["This is β-Na₂S₂, one of its two hexagonal forms."]}, "notes": ["Its formula, as written here, counts as 2 formula units."], "structure": {"cell": {"a": 4.599, "c": 10.586}, "sites": [["Na", "2a", 0, 0, 0], ["Na", "2c", "1/3", "2/3", 0.25], ["S", "4f", "1/3", "2/3", 0.6469]], "relaxed_in": "RPBE", "starting_structure": "a calculated one from the Materials Project", "before_relaxation": {"space_group": "P6_3/mmc", "cell": {"a": 4.452, "c": 10.176}, "sites": [["Na", "2a", 0, 0, 0], ["Na", "2c", "1/3", "2/3", 0.25], ["S", "4f", "1/3", "2/3", 0.6442]]}}, "values": {"volume_Å3_per_atom": 24.24, "density_g_per_cm3": 1.89, "formation_energy_eV_per_atom": -0.803, "band_gap_eV": 1.29, "least_direct_gap_eV": 1.29, "magnetic_order": "none"}, "notes_on_the_results": {"notes": ["Relaxed Na₂S₂ (its formula unit is taken as NaS): space group P6_3/mmc, 8 atoms in the primitive cell, 24.24 Å³ per atom, 1.89 g/cm³", "Neighbours: Na1 has 6 S at 3.08 Å [NaS₆ octahedron, angles 83 to 97°]. Na2 has 6 S at 2.87 Å. S has 1 S at 2.18 Å and 6 Na (3 at 2.87 and 3 at 3.08 Å). The shortest Na–Na distance is 3.75 Å.", "Formation energy: −0.803 eV per atom, from bcc Na (space group Im-3m) and orthorhombic S₈ (space group Fddd).", "Magnetism: no moments survive from a start with parallel spins.", "Band gap (RPBE): 1.29 eV, direct, at Γ."]}, "run_times": {"this_calculation": ["RPBE single point, 2 runs (8 atoms): 3 s (256 k-points) and 12 s (75 k-points, spin-polarised) on 4 vCPUs.", "RPBE relaxation (8 atoms, 75 k-points, 6 steps): 4 s on 4 vCPUs (AMD EPYC).", "RPBE single point with band energies, 2 runs (8 atoms, 75 k-points): 8 s (bands at 3 k-points) and 14 s (bands at 45 k-points) on 4 vCPUs (Intel Xeon).", "Together these used 2.7 vCPU-minutes."]}}